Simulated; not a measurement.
{"formula": "VRu2Ir", "space_group": "Imm2", "property": "magnetic ground state among collinear orders", "method": {"name": "r²SCAN", "program": "dft", "known_error": "On metals of V to Ni other than oxides and halides in our tests, it told rightly whether a magnet has a net moment or is an antiferromagnet in 82 of 96, made strong magnets' net moments 14% too large on average, and gave moments to 13 of 22 that have no magnetic order. Its competing phases and elements may have used any of our builds. Put on one zero, their energies agreed within 0.13 meV per atom in nine of ten, but about one magnetic run in fifty ended in another state."}, "notes": ["The moments are spins alone, and a site's is that within a sphere whose radius is about 0.4 of its atom's shortest bond.", "The values with spin–orbit coupling rest on a further run, with no atom moved and the spins started along c. All the others leave it out.", "The polarisation is averaged over about 0.1 eV.", "Moments that are too large can reverse the polarisation's sign, as they do in iron.", "In our tests r²SCAN made most magnetic metals' net moments too large, a few by over half. A weak moment can be several times too large, and even a large one may not be real."], "caution": "Some of these results are doubtful; see the notes after them.", "values": {"magnetic_order": "ferromagnetic", "kind_of_order_is_decided_in_this_method": false, "net_moment_μB_per_formula_unit": 0.24, "magnetisation_T": 0.051, "site_moments_μB": {"V": 0.28, "Ru": -0.03}, "spin_polarisation_at_fermi_level_percent": 6, "with_spin_orbit": {"sizes_of_spin_moments_μB": {"V": 0.26}, "net_spin_moment_μB_per_formula_unit": 0.22}, "without_it_on_the_same_k_points": {"sizes_of_spin_moments_μB": {"V": 0.3}, "net_spin_moment_μB_per_formula_unit": 0.25}, "list_of_orders": [{"order": "parallel spins", "energy_meV_per_magnetic_atom": 0}, {"order": "no moments", "energy_meV_per_magnetic_atom": 2.3}]}, "structure": {"cell": {"a": 2.709, "b": 8.542, "c": 4.684}, "sites": [["V", "2a", 0, 0, 0], ["Ru", "4d", 0, 0.2509, 0.3237], ["Ir", "2b", 0, 0.5, 0.9929]], "relaxed_in": "r²SCAN", "starting_structure": "a calculated one from the Alexandria database"}, "ground_state": {"method": "r²SCAN", "program": "dft", "energy_above_hull_meV_per_atom": 36}, "notes_on_the_results": {"notes": ["By their coarse meshes of k-points, the list's energies can be several meV off.", "Another structure of this formula, one from OQMD in space group P1, lies 30 meV per atom below the crystal.", "The magnetic order is undecided, since the lowest states are too close to rank with confidence. The values are for one of them. DFT often gives a metal weak moments that the real one lacks, so this one's may not be real.", "This is the lowest state found from six collinear starts. The list's distances and energies, per V, are from rougher runs with fewer k-points, on the structure relaxed from parallel spins. With the two compared states relaxed and with the full k-points, the best other state lies 0.5 meV per V higher."]}}